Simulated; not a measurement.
{"formula": "YPt2GaSi", "space_group": "P4/nmm", "property": "electric field gradients and quadrupole couplings", "method": {"name": "r²SCAN", "program": "dft", "known_error": "In our tests on 74 crystals, 83 quadrupole couplings of various elements lay typically 10% from the measured ones, and within 25% four times in five, though small ones can be far off."}, "notes": ["Spin–orbit coupling is left out, which can move the gradients at and beside Pt. In our tests it moved some heavy elements' by next to nothing, and Bi's in Bi₂Se₃ by over half."], "caution": "Some of these results are doubtful; see the notes after them.", "values": {"sites": null}, "structure": {"origin_choice": 2, "cell": {"a": 4.156, "c": 10.243}, "sites": [["Y", "2c", 0.25, 0.25, 0.2503], ["Pt", "2a", 0.75, 0.25, 0], ["Pt", "2c", 0.25, 0.25, 0.6447], ["Ga", "2b", 0.75, 0.25, 0.5], ["Si", "2c", 0.25, 0.25, 0.8711]], "relaxed_in": "r²SCAN", "starting_structure": "a calculated one from the Open Quantum Materials Database"}, "ground_state": {"method": "r²SCAN", "program": "dft", "energy_above_hull_meV_per_atom": 0, "magnetic_order": "none"}, "notes_on_the_results": {"notes": ["The gradients are for atoms at rest. Vzz is the tensor's principal value of largest size, in 10²¹ V/m², and η its asymmetry. A site's number counts its element's sites in the structure's order. None is given as a value, since a gradient at Pt didn't settle.", "The gradient at Pt1 didn't settle, since its Vzz of about −0.11 changes by 0.18 on a coarser mesh of k-points.", "The gradient at Pt2 didn't settle, since its Vzz of about +0.11 changes by 0.24 on a coarser mesh of k-points.", "Vzz at other sites: Y +4.77, Ga −2.31, Si −1.56.", "At another element's site that isn't called unsure, a coarser mesh of k-points may change the gradient by up to a quarter, or by 0.04 × 10²¹ V/m² where it is small."]}, "run_times": {"this_property": ["r²SCAN single point with electric field gradients (10 atoms, 2,250 k-points, 800 eV cutoff): 39 s on 16 vCPUs (AMD EPYC).", "r²SCAN single point with electric field gradients (10 atoms, 1,024 k-points, 800 eV cutoff): 83 s on 4 vCPUs (AMD EPYC).", "Together these used 16 vCPU-minutes."]}}